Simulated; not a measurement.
{"formula": "NiRh4Ir5", "space_group": "P4/mmm", "property": "electric field gradients and quadrupole couplings", "method": {"name": "r²SCAN", "program": "our DFT code", "known_error": "These runs use's own PAW data, which differ from the ground state's."}, "notes": ["The gradients are for atoms at rest. Vzz is the tensor's principal value of largest size. A coupling is the size of eQVzz/h, for the isotope's tabulated quadrupole moment Q (Stone, IAEA, INDC(NDS)-0833, 2021). A site's number counts its element's sites in the structure's order.", "Spin–orbit coupling is left out, which can move the gradients at and beside Ir. In our tests it moved some heavy elements' by next to nothing, and Bi's in Bi₂Se₃ by over half."], "caution": "Some of these results are doubtful; see the notes after them.", "structure": {"cell": {"a": 2.695, "c": 18.773}, "sites": [["Ni", "1a", 0, 0, 0], ["Rh", "2g", 0, 0, 0.1936], ["Rh", "2g", 0, 0, 0.398], ["Ir", "1d", 0.5, 0.5, 0.5], ["Ir", "2h", 0.5, 0.5, 0.092], ["Ir", "2h", 0.5, 0.5, 0.2957]], "relaxed_in": "r²SCAN", "starting_structure": "a calculated one from the Alexandria database"}, "values": {"sites": {"Ni": {"Vzz_1e21_V_per_m2": 2.59, "asymmetry": 0.0, "isotope": "61Ni", "quadrupole_coupling_size_MHz": 10.2, "highest_NQR_line_MHz": 5.08}, "Rh1": {"Vzz_1e21_V_per_m2": -1.13, "asymmetry": 0.0}, "Rh2": {"Vzz_1e21_V_per_m2": -0.41, "asymmetry": 0.0}, "Ir1": {"Vzz_1e21_V_per_m2": 1.62, "asymmetry": 0.0, "Vzz_axis": "along c", "isotope": "191Ir", "quadrupole_coupling_size_MHz": 32.0, "highest_NQR_line_MHz": 16.0}, "Ir2": {"Vzz_1e21_V_per_m2": 4.72, "asymmetry": 0.0, "Vzz_axis": "along c", "isotope": "191Ir", "quadrupole_coupling_size_MHz": 93.2, "highest_NQR_line_MHz": 46.6}, "Ir3": {"Vzz_1e21_V_per_m2": 1.91, "asymmetry": 0.0, "Vzz_axis": "along c", "isotope": "191Ir", "quadrupole_coupling_size_MHz": 37.7, "highest_NQR_line_MHz": 18.8}}}, "ground_state": {"method": "r²SCAN", "program": "our DFT code", "energy_above_hull_meV_per_atom": 26, "magnetic_order": "none"}, "notes_on_the_results": {"notes": ["At Ir1, a coarser mesh of k-points changes the gradient by 12%.", "At Ir3, a coarser mesh of k-points changes the gradient by 10%.", "By Löwdin's projections in our DFT code, Ir1's d orbitals hold 7.84 electrons, and dxy + dx²−y² − (dxz + dyz)/2 − dz² is −0.04, with z along the axis of Vzz; Ir2's d orbitals hold 7.91 electrons, and dxy + dx²−y² − (dxz + dyz)/2 − dz² is −0.07, with z along the axis of Vzz; Ir3's d orbitals hold 7.85 electrons, and dxy + dx²−y² − (dxz + dyz)/2 − dz² is −0.02, with z along the axis of Vzz. These counts move charge from anions to cations, so they compare only between sites with like neighbours, and to about 0.03 electron. A positive imbalance makes Vzz more positive, but uneven p orbitals, which aren't counted, often outweigh it.", "The gradient at Ir1, Ir2 and Ir3 is less sure than the known error says.", "The gradient at Ni is less sure than the known error says. In our repeats of gradients over 0.3 × 10²¹ V/m² that passed our other checks, our DFT code's and VASP's sizes differed by over a quarter at 17 of 48 sites of Ni, against 4% of the sites of most other elements.", "At Ni, Rh1 and Rh2, a coarser mesh of k-points may change the gradient by up to a quarter, or by 0.04 × 10²¹ V/m² where it is small."]}, "run_times": {"this_property": ["Our DFT code, r²SCAN single point with electric field gradients (10 atoms, 2,700 k-points): 2.4 min on 4 vCPUs (Intel Xeon).", "Our DFT code, r²SCAN single point with electric field gradients on a coarser k-mesh as a check (10 atoms, 1,352 k-points): 30 s on 4 vCPUs (Intel Xeon).", "Our DFT code, r²SCAN single point (10 atoms, 676 k-points): 20 s on 4 vCPUs (AMD EPYC).", "Together these used 13 vCPU-minutes."]}}